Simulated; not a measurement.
{"formula": "BaSr2GaO4F", "space_group": "I4/mcm", "property": "point defect", "of": {"defect": "Sr vacancy"}, "method": {"name": "DD-RSH-CAM supercell at one k-point, with the atoms held where r²SCAN left them after a search in PBEsol, and corrected for its size", "program": "VASP 6.6.1, with our DFT code for the band gap and the permittivities, and pydefect 0.10.1 for the correction", "known_error": "This sort of defect wasn't checked systematically, but donors' levels deeper than 0.1 eV were 0.4 eV from measured ones on average, and anion vacancies' 0.2 eV."}, "notes": ["Charges from +4 to −2 were calculated, in a supercell of 72 atoms whose images lie 9.8 Å apart. There, at one mean-value k-point, away from Γ, VASP relaxed 41 defect structures with PBEsol, and then, with r²SCAN, the best at each charge that the defect held. A relaxation stops, often at its first step in the second functional, once it is predicted to gain under 4 meV more in the first or 8 meV in the second, and that gain is counted. One that runs out of steps may have up to 50 meV left. The size correction (after Kumagai and Oba) uses a static permittivity of 13.5 to 14.7 by axis.", "Only the nearest neighbours are listed, so longer bonds may be left out.", "In our tests on nine oxides of Zn, Cd or main-group metals, DD-RSH-CAM's gap was always wider than the measured one, by 0.7 eV on average. So this gap may be too wide, and levels may lie nearer one edge or both than is given.", "The remaining notes are on the crystal's structure and ground state.", "The gap in r²SCAN is typically 20 to 30% too narrow, by our tests."], "caution": "Some of these results are doubtful; see the notes after them.", "structure": {"cell": {"a": 6.904, "c": 11.427}, "sites": [["Ba", "4a", 0, 0, 0.25], ["Sr", "8h", 0.1676, 0.6676, 0], ["Ga", "4b", 0, 0.5, 0.25], ["O", "16l", 0.1432, 0.6432, 0.3577], ["F", "4c", 0, 0, 0]], "relaxed_in": "r²SCAN", "starting_structure": "a calculated one from the Materials Cloud three-dimensional crystals database, as copied in the data set Massive Atomic Diversity"}, "values": {"host_band_gap_eV": 7.43, "stable_charges": null, "transition_levels": [{"charges": "+3/+1", "above_valence_band_eV": null, "below_conduction_band_eV": null}, {"charges": "+1/-1", "above_valence_band_eV": 1.75, "below_conduction_band_eV": 5.67}, {"charges": "-1/-2", "above_valence_band_eV": 2.48, "below_conduction_band_eV": 4.95}]}, "ground_state": {"method": "r²SCAN", "program": "our DFT code", "energy_above_hull_meV_per_atom": 0, "magnetic_order": "none"}, "notes_on_the_results": {"notes": ["VASP then ran DD-RSH-CAM on six of the defect's structures and on the perfect cell, with the atoms held. Those are the states that were stable in r²SCAN or might become so, and the hybrid hasn't tested any other charge. The valence-band top is the perfect cell's highest level, moved by r²SCAN's step from its k-point to the true top, and the gap of 7.4 eV is DD-RSH-CAM's by our DFT code. DD-RSH-CAM's share of exact exchange falls from 100% at short range to 29% at long range, which is the inverse of the crystal's electronic permittivity, and is half way between at 0.3 Å.", "As the Fermi level rises through the gap, the defect's charge seems to go from +3 to +1, then −1, then −2. (+3/+1) isn't settled: at a charge of +2, a further electron may well be held like the one before it, but this method can't show by how much. Whatever that state's energy, the charges +3 and +1 cross 1.32 eV above the valence-band top and 6.11 eV below the conduction-band bottom. The charge of +1 may not be stable at all, since the state at a charge of +2 may lie lower. (+1/−1) lies 1.75 eV above the valence-band top and 5.67 eV below the conduction-band bottom. It takes more than one electron at once (negative U), and there the charge 0 lies 0.80 eV higher. (−1/−2) lies 2.48 eV above the valence-band top and 4.95 eV below the conduction-band bottom.", "Counting from the valence-band top, the study from r²SCAN's energies, in HSE06's gap of 5.7 eV, has (+1/0) not settled; (0/−1) not settled; (−1/−2) at 1.61 eV. That puts (−1/−2) 4.12 eV below HSE06's conduction-band bottom. That study's energy at a charge of −1 isn't plain r²SCAN's, whose self-interaction tends to spread a carrier. The trapped hole's energy is taken from its orbital, as calculated in the same structure without that carrier. Not all of that study's levels are settled.", "At a charge of −2, its 6 nearest O (at first 2.46 to 2.70 Å away) move about 0.15 Å outwards, and its 2 nearest F (at first 2.57 Å away) move about 0.1 Å outwards. At a charge of −1, with one unpaired electron and 92% of the atoms' spin on two O, its 6 nearest O (at first 2.46 to 2.70 Å away) move about 0.2 Å outwards, and its 2 nearest F (at first 2.57 Å away) move about 0.1 Å outwards. At a charge of +1, with one unpaired electron and 73% of the atoms' spin on one O, one O atom nearby moves 3.5 Å, into the empty site, and then has 1 O at 1.38 Å. At a charge of +3, with one unpaired electron and 74% of the atoms' spin on one O, one O atom nearby moves 3.2 Å, into the empty site, and then has 1 O at 1.36 Å, and 4 atoms have between them formed 2 O–O bonds of 1.36 to 1.56 Å.", "At a charge of +1, DD-RSH-CAM leaves a force of 2.0 eV/Å, net of any in the perfect cell, on an atom, so that state might gain up to some tenths of an eV by relaxing. With self-interaction taken out, the study in r²SCAN traps a hole 1.61 eV from the valence-band top, at a charge of −1. Methods can differ by half an eV or more on such a carrier, even on one structure.", "At a charge of +3 at least one starting structure didn't settle, or rearranged the whole cell, and is left out. At a charge of 0 or above, the vacancy's holes can bond the anions around it in many ways. So further starting structures brought those anions together, or moved one towards the empty site. The most promising new structures, if any, were also relaxed in r²SCAN, and count where it finds them clearly lower. A still lower one isn't ruled out."]}, "run_times": {"this_property": ["Our DFT code, r²SCAN DFPT permittivity and Born charges with their ground state (18 atoms, 32 k-points, further k-points of its own for the field's response): 11 s on 16 vCPUs (AMD EPYC).", "Our DFT code, RPA@r²SCAN dielectric matrix at one q-point with its ground state (18 atoms, 4 k-points, 1,136 empty bands, 150 eV screening cutoff): 35 s on 16 vCPUs (AMD EPYC).", "Our DFT code, DD-RSH-CAM single point (18 atoms, 3×3×3 k-mesh): 36 s on 16 vCPUs (AMD EPYC).", "Our DFT code, DD-RSH-CAM's screened stand-in single point with band energies (18 atoms, 3×3×3 k-mesh, bands at 1 k-point): 44 s on 16 vCPUs (AMD EPYC).", "Our DFT code, r²SCAN single point (18 atoms, 32 k-points): 5 s on 4 vCPUs (Intel Xeon 6975P-C).", "Our DFT code, HSE06 single point with band energies (18 atoms, 3×3×3 k-mesh, bands at 1 k-point): 40 s on 16 vCPUs (AMD EPYC).", "Our DFT code, r²SCAN single point with band energies (18 atoms, 75 k-points, bands at 4 k-points): 12 s on 4 vCPUs (AMD EPYC).", "Our DFT code, r²SCAN DFPT Γ-point phonons, permittivity and Born charges with their ground state (18 atoms, 32 k-points, further k-points of its own for the field's response): 28 s on 16 vCPUs (AMD EPYC).", "pydefect, finite-size charge corrections, 49 runs: 2 to 4 s each on 4 vCPUs, summing to 2.1 min.", "Its runs, timed or not, include those on the perfect crystal, and the semilocal search for the defect's structures."]}}